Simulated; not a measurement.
{"formula": "Nb2O5", "space_group": "C2/m", "property": "Seebeck coefficient against doping and temperature", "of": {"carriers": "electrons"}, "method": {"name": "Boltzmann equation at a constant relaxation time, on r²SCAN's bands with spin–orbit coupling", "program": "The DFT code and BoltzTraP2 26.3.1"}, "notes": ["BoltzTraP2 interpolated the bands from 318 k-points that symmetry leaves distinct, and misses further points near the edges by about 1 meV.", "Each mass is that of one parabolic band with as many electrons and the same conductivity or Seebeck coefficient.", "The values without an axis are for grains of all orientations side by side. In so low a symmetry the axes are the conductivity's principal ones, which are found anew at each doping and temperature.", "While one sign of carrier conducts, the coefficient depends on how the relaxation time changes with energy, and not on its length. The second set of values has scattering in proportion to the density of states, which in doped crystals missed measurements by more, nearly always falling short, and sometimes had the wrong sign.", "Doping only moves the Fermi level in the static crystal's bands, which is crude at 10²¹ per cm³. Phonon drag and polarons are left out, and whether the crystal can be so doped or so heated isn't calculated.", "The remaining notes are on the crystal's structure and ground state.", "The gap in r²SCAN is typically 20 to 30% too narrow, by our tests."], "caution": "Some of these results are doubtful; see the notes after them.", "structure": {"cell": {"a": 12.895, "b": 3.824, "c": 3.983, "beta": 90.7}, "sites": [["Nb", "4i", 0.1463, 0, 0.0664], ["O", "2a", 0, 0, 0], ["O", "4i", 0.1487, 0, 0.512], ["O", "4i", 0.3152, 0, 0.996]], "relaxed_in": "r²SCAN", "starting_structure": "a calculated one from the Materials Project"}, "values": {"net_doping_per_cm3": [1e+18, 1e+19, 1e+20, 1e+21], "seebeck_coefficient_microvolt_per_K": {"300 K": [-469, -275, -109, -43], "600 K": [-568, -372, -188, -81], "900 K": [-640, -443, -254, -119]}, "seebeck_coefficient_with_scattering_by_density_of_states_microvolt_per_K": {"300 K": [-412, -221, -67, 22], "600 K": [-503, -306, -124, 8], "900 K": [-559, -362, -171, -17]}, "seebeck_coefficient_by_axis_microvolt_per_K": {"best conducting": {"300 K": [-467, -272, -114, -51], "600 K": [-579, -382, -200, -92], "900 K": [-656, -458, -270, -130]}, "second": {"300 K": [-473, -279, -106, -14], "600 K": [-558, -362, -176, -40], "900 K": [-616, -419, -228, -78]}, "third": {"300 K": [-462, -268, -100, -103], "600 K": [-562, -365, -186, -144], "900 K": [-660, -463, -280, -170]}}, "conductivity_over_relaxation_time_1e18_per_ohm_m_s": {"300 K": [0.039, 0.39, 3.6, 24], "600 K": [0.035, 0.35, 3.3, 23], "900 K": [0.029, 0.29, 2.8, 20]}, "conductivity_over_relaxation_time_by_axis_1e18_per_ohm_m_s": {"best conducting": {"300 K": [0.053, 0.52, 4.9, 42], "600 K": [0.048, 0.48, 4.7, 38], "900 K": [0.043, 0.43, 4.2, 33]}, "second": {"300 K": [0.051, 0.51, 4.8, 25], "600 K": [0.046, 0.45, 4.2, 22], "900 K": [0.036, 0.35, 3.3, 18]}, "third": {"300 K": [0.013, 0.12, 1.1, 6.5], "600 K": [0.011, 0.1, 0.96, 7.7], "900 K": [0.009, 0.09, 0.86, 7.5]}}, "fermi_level_above_the_conduction_band_bottom_eV": {"300 K": [-0.08, -0.01, 0.08, 0.32], "600 K": [-0.21, -0.09, 0.05, 0.29], "900 K": [-0.38, -0.2, -0.01, 0.25]}, "conductivity_mass_in_electron_masses": {"300 K": [0.73, 0.73, 0.78, 1.2], "600 K": [0.81, 0.81, 0.86, 1.2], "900 K": [0.96, 0.97, 1.0, 1.4]}, "seebeck_mass_in_electron_masses": {"300 K": [0.83, 0.83, 0.86, 1.4], "600 K": [0.89, 0.9, 0.93, 1.4], "900 K": [1.0, 1.0, 1.1, 1.5]}, "highest_power_factor_over_relaxation_time_1e10_W_per_m_K2_s": {"300 K": 4.4, "600 K": 15, "900 K": 28}, "doping_at_that_power_factor_per_cm3": {"300 K": 1e+21, "600 K": 1e+21, "900 K": 1e+21}, "seebeck_coefficient_at_that_power_factor_microvolt_per_K": {"300 K": -43, "600 K": -81, "900 K": -119}, "with_a_coefficient_of_at_least_100_microvolt_per_K": {"highest_power_factor_over_relaxation_time_1e10_W_per_m_K2_s": {"300 K": 4.4, "600 K": 13}, "doping_at_that_power_factor_per_cm3": {"300 K": 7e+19, "600 K": 5e+20}, "seebeck_coefficient_at_that_power_factor_microvolt_per_K": {"300 K": -132, "600 K": -101}}, "gap_of_these_bands_eV": 2.73}, "ground_state": {"method": "r²SCAN", "program": "dft", "energy_above_hull_meV_per_atom": 8, "magnetic_order": "none"}, "notes_on_the_results": {"notes": ["The bands have a gap of 2.73 eV, against a gap of 2.73 eV without spin–orbit coupling.", "Within 0.3 eV of their bottom, the conduction bands have minima at the zone-boundary point k = (1, 0, 0) (one valley). Here k is in the reciprocal axes of the conventional cell. Valleys with a barrier of under 15 meV between them count as one.", "The highest power factor is sought among the dopings of 10¹⁷ to 10²¹ per cm³ that give the coefficient the carriers' own sign, and leave the Fermi level within 0.5 eV of the gap. At 300, 600 and 900 K it is still rising at one of those limits. At 300 and 600 K its coefficient is under 100 μV/K in size, so the carriers' own conduction of heat would leave a poor thermoelectric.", "The remaining notes are on the crystal's structure and ground state.", "The crystal lies 8 meV per atom above another structure of this formula, a measured one (COD 1528678) in space group C2/c."], "on_the_method": {"known_error": "In our only tests with gaps over 1 eV in r²SCAN, on three oxides and TiCoSb, whose gaps reach 2.2 eV, it fell short of all 14 measured coefficients, typically by a third."}}, "run_times": {"this_property": ["r²SCAN+SOC single point with band energies, 3 runs (7 atoms, 100 k-points): from 5 s (bands at 39 k-points) to 13 s (bands at 203 k-points) on 16 vCPUs (AMD EPYC), summing to 26 s.", "BoltzTraP2, band interpolation and Boltzmann transport (7 atoms, 7 bands, 318 irreducible k-points): 5 s on 4 vCPUs (AMD EPYC).", "BoltzTraP2, band interpolation and search for valleys (7 atoms, 7 bands, 318 irreducible k-points): 4 s on 4 vCPUs (AMD EPYC).", "Together these used 7.5 vCPU-minutes."]}}